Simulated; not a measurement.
{"series": "Core levels of the products of the adsorption of CF3COOH on amorphous SiO₂", "what_changes": "how the surface is ended", "about": "These values are gathered from the members' own records, and the series may have further members that aren't given here. A pair of members is compared in the methods that have both. The methods disagree on it if two put it in opposite orders, each by more than any stated margin, and it's otherwise too close to tell if one is within that margin. Signs are counted likewise. A percentage is null where the mean size is within the margin. Agreement between methods doesn't show that they're right.", "quantities": [{"quantity": "O 1s binding energy from the clean face's vacuum level, in eV", "methods_and_checks": ["Plane-wave PAW DFT in VASP 6.6.1, as the difference of total energies with and without a core hole, corrected on a surface for the hole's periodic images. Each functional takes the same structure, which r²SCAN+rVV10 in our DFT code relaxed, mostly from a learned potential's proposal. Each element's binding energies are tied to one measured line, so the functionals' agreement on their size shows little, and it's their changes between members that test them. The runs have a frozen core, and on our test molecules r²SCAN's 2p shifts of Al, Si, P and S were on average 6 to 7% larger than all-electron PySCF's, by up to 0.6 eV, and some metals' were off by as large a share or more. A small shift whose initial- and final-state parts nearly cancel can be off by a larger one. A member with unlike atoms of an element gives the sort that its note names. Unless the quantity names an element, that atom can be of another element from one member to the next, as the one that binds comes first. Outside metals each face has its own zero, its vacuum level, so a change of binding energy between faces includes that of their potentials, and spectra wouldn't show it as it stands. Members can differ in their site and coverage, and their own records have the known errors."], "members": [{"member": "amorphous SiO₂ with 2.1 OSiMe₃ and 2.1 OH per nm²", "note": "1s of O in C2HF3O2, bonded to C, and to Si of the surface; its sort is unchecked against measurements", "r²SCAN": 537.09, "HSE06": 537.07, "PBEsol": 537.09}, {"member": "dried amorphous SiO₂, with strained, exposed Si and 1.4 free OH per nm²", "note": "1s of O in C2F3O2, bonded to C, and to Si of the surface; its sort is unchecked against measurements", "r²SCAN": 539.8, "HSE06": 539.82, "PBEsol": 539.76}], "agreement": {"margin": 0.1, "all methods": {"on_each_member's_sign": {"agree": 2, "disagree": 0}, "on_each_pair's_order": {"agree": 1, "disagree": 0}}, "HSE06 against r²SCAN": {"on_each_member's_sign": {"agree": 2, "disagree": 0}, "on_each_pair's_order": {"agree": 1, "disagree": 0}, "mean_difference": 0.0, "mean_absolute_difference_as_percent_of_the_mean_size": 0.0, "mean_absolute_difference_in_changes_between_members_as_percent_of_their_mean_size": 1.5}, "PBEsol against r²SCAN": {"on_each_member's_sign": {"agree": 2, "disagree": 0}, "on_each_pair's_order": {"agree": 1, "disagree": 0}, "mean_difference": -0.02, "mean_absolute_difference_as_percent_of_the_mean_size": 0.0, "mean_absolute_difference_in_changes_between_members_as_percent_of_their_mean_size": 1.5}}}, {"quantity": "shift from free CF3COOH's O bonded to C, in eV", "methods_and_checks": ["Plane-wave PAW DFT in VASP 6.6.1, as the difference of total energies with and without a core hole, corrected on a surface for the hole's periodic images. Each functional takes the same structure, which r²SCAN+rVV10 in our DFT code relaxed, mostly from a learned potential's proposal. Each element's binding energies are tied to one measured line, so the functionals' agreement on their size shows little, and it's their changes between members that test them. The runs have a frozen core, and on our test molecules r²SCAN's 2p shifts of Al, Si, P and S were on average 6 to 7% larger than all-electron PySCF's, by up to 0.6 eV, and some metals' were off by as large a share or more. A small shift whose initial- and final-state parts nearly cancel can be off by a larger one. A member with unlike atoms of an element gives the sort that its note names. Unless the quantity names an element, that atom can be of another element from one member to the next, as the one that binds comes first. Outside metals each face has its own zero, its vacuum level, so a change of binding energy between faces includes that of their potentials, and spectra wouldn't show it as it stands. Members can differ in their site and coverage, and their own records have the known errors."], "members": [{"member": "amorphous SiO₂ with 2.1 OSiMe₃ and 2.1 OH per nm²", "note": "1s of O in C2HF3O2, bonded to C, and to Si of the surface; counted from free CF3COOH's O bonded to C; its sort is unchecked against measurements", "HSE06": -2.42, "PBEsol": -2.39}, {"member": "dried amorphous SiO₂, with strained, exposed Si and 1.4 free OH per nm²", "note": "1s of O in C2F3O2, bonded to C, and to Si of the surface; counted from free CF3COOH's O bonded to C; its sort is unchecked against measurements", "HSE06": 0.32, "PBEsol": 0.28}]}, {"quantity": "C 1s binding energy from the clean face's vacuum level, in eV", "methods_and_checks": ["Plane-wave PAW DFT in VASP 6.6.1, as the difference of total energies with and without a core hole, corrected on a surface for the hole's periodic images. Each functional takes the same structure, which r²SCAN+rVV10 in our DFT code relaxed, mostly from a learned potential's proposal. Each element's binding energies are tied to one measured line, so the functionals' agreement on their size shows little, and it's their changes between members that test them. The runs have a frozen core, and on our test molecules r²SCAN's 2p shifts of Al, Si, P and S were on average 6 to 7% larger than all-electron PySCF's, by up to 0.6 eV, and some metals' were off by as large a share or more. A small shift whose initial- and final-state parts nearly cancel can be off by a larger one. A member with unlike atoms of an element gives the sort that its note names. Unless the quantity names an element, that atom can be of another element from one member to the next, as the one that binds comes first. Outside metals each face has its own zero, its vacuum level, so a change of binding energy between faces includes that of their potentials, and spectra wouldn't show it as it stands. Members can differ in their site and coverage, and their own records have the known errors."], "members": [{"member": "amorphous SiO₂ with 2.1 OSiMe₃ and 2.1 OH per nm²", "note": "1s of C in C2HF3O2, bonded to 2 O and C, and to C of the surface; its sort is unchecked against measurements", "r²SCAN": 293.48, "HSE06": 293.62, "PBEsol": 293.39}, {"member": "dried amorphous SiO₂, with strained, exposed Si and 1.4 free OH per nm²", "note": "1s of C in C2F3O2, bonded to 2 O and C; its own record has a doubt; its sort is unchecked against measurements. Its energy was slow to settle, probably as electrons drifted into a level that the hole pulls down, so every functional's value may include some or all of that transfer.", "HSE06": 296.03, "PBEsol": 295.52}]}, {"quantity": "shift from free CF3COOH's C bonded to 2 O and C, in eV", "methods_and_checks": ["Plane-wave PAW DFT in VASP 6.6.1, as the difference of total energies with and without a core hole, corrected on a surface for the hole's periodic images. Each functional takes the same structure, which r²SCAN+rVV10 in our DFT code relaxed, mostly from a learned potential's proposal. Each element's binding energies are tied to one measured line, so the functionals' agreement on their size shows little, and it's their changes between members that test them. The runs have a frozen core, and on our test molecules r²SCAN's 2p shifts of Al, Si, P and S were on average 6 to 7% larger than all-electron PySCF's, by up to 0.6 eV, and some metals' were off by as large a share or more. A small shift whose initial- and final-state parts nearly cancel can be off by a larger one. A member with unlike atoms of an element gives the sort that its note names. Unless the quantity names an element, that atom can be of another element from one member to the next, as the one that binds comes first. Outside metals each face has its own zero, its vacuum level, so a change of binding energy between faces includes that of their potentials, and spectra wouldn't show it as it stands. Members can differ in their site and coverage, and their own records have the known errors."], "members": [{"member": "amorphous SiO₂ with 2.1 OSiMe₃ and 2.1 OH per nm²", "note": "1s of C in C2HF3O2, bonded to 2 O and C, and to C of the surface; counted from free CF3COOH's C bonded to 2 O and C; its sort is unchecked against measurements", "r²SCAN": -2.92, "HSE06": -3.04, "PBEsol": -2.85}, {"member": "dried amorphous SiO₂, with strained, exposed Si and 1.4 free OH per nm²", "note": "1s of C in C2F3O2, bonded to 2 O and C; counted from free CF3COOH's C bonded to 2 O and C; its own record has a doubt; its sort is unchecked against measurements. Its energy was slow to settle, probably as electrons drifted into a level that the hole pulls down, so every functional's value may include some or all of that transfer.", "HSE06": -0.62, "PBEsol": -0.73}]}, {"quantity": "F 1s binding energy from the clean face's vacuum level, in eV", "methods_and_checks": ["Plane-wave PAW DFT in VASP 6.6.1, as the difference of total energies with and without a core hole, corrected on a surface for the hole's periodic images. Each functional takes the same structure, which r²SCAN+rVV10 in our DFT code relaxed, mostly from a learned potential's proposal. Each element's binding energies are tied to one measured line, so the functionals' agreement on their size shows little, and it's their changes between members that test them. The runs have a frozen core, and on our test molecules r²SCAN's 2p shifts of Al, Si, P and S were on average 6 to 7% larger than all-electron PySCF's, by up to 0.6 eV, and some metals' were off by as large a share or more. A small shift whose initial- and final-state parts nearly cancel can be off by a larger one. A member with unlike atoms of an element gives the sort that its note names. Unless the quantity names an element, that atom can be of another element from one member to the next, as the one that binds comes first. Outside metals each face has its own zero, its vacuum level, so a change of binding energy between faces includes that of their potentials, and spectra wouldn't show it as it stands. Members can differ in their site and coverage, and their own records have the known errors."], "members": [{"member": "amorphous SiO₂ with 2.1 OSiMe₃ and 2.1 OH per nm²", "note": "1s of F in C2HF3O2, bonded to C; its sort is unchecked against measurements", "r²SCAN": 692.96, "HSE06": 692.97, "PBEsol": 692.9}, {"member": "dried amorphous SiO₂, with strained, exposed Si and 1.4 free OH per nm²", "note": "1s of F in C2F3O2, bonded to C; its sort is unchecked against measurements", "r²SCAN": 694.17, "HSE06": 694.22, "PBEsol": 694.1}], "agreement": {"margin": 0.1, "all methods": {"on_each_member's_sign": {"agree": 2, "disagree": 0}, "on_each_pair's_order": {"agree": 1, "disagree": 0}}, "HSE06 against r²SCAN": {"on_each_member's_sign": {"agree": 2, "disagree": 0}, "on_each_pair's_order": {"agree": 1, "disagree": 0}, "mean_difference": 0.03, "mean_absolute_difference_as_percent_of_the_mean_size": 0.0, "mean_absolute_difference_in_changes_between_members_as_percent_of_their_mean_size": 3.3}, "PBEsol against r²SCAN": {"on_each_member's_sign": {"agree": 2, "disagree": 0}, "on_each_pair's_order": {"agree": 1, "disagree": 0}, "mean_difference": -0.065, "mean_absolute_difference_as_percent_of_the_mean_size": 0.0, "mean_absolute_difference_in_changes_between_members_as_percent_of_their_mean_size": 0.8}}}, {"quantity": "shift from free CF3COOH's F bonded to C, in eV", "methods_and_checks": ["Plane-wave PAW DFT in VASP 6.6.1, as the difference of total energies with and without a core hole, corrected on a surface for the hole's periodic images. Each functional takes the same structure, which r²SCAN+rVV10 in our DFT code relaxed, mostly from a learned potential's proposal. Each element's binding energies are tied to one measured line, so the functionals' agreement on their size shows little, and it's their changes between members that test them. The runs have a frozen core, and on our test molecules r²SCAN's 2p shifts of Al, Si, P and S were on average 6 to 7% larger than all-electron PySCF's, by up to 0.6 eV, and some metals' were off by as large a share or more. A small shift whose initial- and final-state parts nearly cancel can be off by a larger one. A member with unlike atoms of an element gives the sort that its note names. Unless the quantity names an element, that atom can be of another element from one member to the next, as the one that binds comes first. Outside metals each face has its own zero, its vacuum level, so a change of binding energy between faces includes that of their potentials, and spectra wouldn't show it as it stands. Members can differ in their site and coverage, and their own records have the known errors."], "members": [{"member": "amorphous SiO₂ with 2.1 OSiMe₃ and 2.1 OH per nm²", "note": "1s of F in C2HF3O2, bonded to C; counted from free CF3COOH's F bonded to C; its sort is unchecked against measurements", "r²SCAN": -1.61, "HSE06": -1.65, "PBEsol": -1.63}, {"member": "dried amorphous SiO₂, with strained, exposed Si and 1.4 free OH per nm²", "note": "1s of F in C2F3O2, bonded to C; counted from free CF3COOH's F bonded to C; its sort is unchecked against measurements", "r²SCAN": -0.4, "HSE06": -0.4, "PBEsol": -0.44}], "agreement": {"margin": 0.1, "all methods": {"on_each_member's_sign": {"agree": 2, "disagree": 0}, "on_each_pair's_order": {"agree": 1, "disagree": 0}}, "HSE06 against r²SCAN": {"on_each_member's_sign": {"agree": 2, "disagree": 0}, "on_each_pair's_order": {"agree": 1, "disagree": 0}, "mean_difference": -0.02, "mean_absolute_difference_as_percent_of_the_mean_size": 2.0, "mean_absolute_difference_in_changes_between_members_as_percent_of_their_mean_size": 3.3}, "PBEsol against r²SCAN": {"on_each_member's_sign": {"agree": 2, "disagree": 0}, "on_each_pair's_order": {"agree": 1, "disagree": 0}, "mean_difference": -0.03, "mean_absolute_difference_as_percent_of_the_mean_size": 3.0, "mean_absolute_difference_in_changes_between_members_as_percent_of_their_mean_size": 1.7}}}, {"quantity": "shift from free CF3COOH's C bonded to 3 F and C, in eV", "methods_and_checks": ["Plane-wave PAW DFT in VASP 6.6.1, as the difference of total energies with and without a core hole, corrected on a surface for the hole's periodic images. Each functional takes the same structure, which r²SCAN+rVV10 in our DFT code relaxed, mostly from a learned potential's proposal. Each element's binding energies are tied to one measured line, so the functionals' agreement on their size shows little, and it's their changes between members that test them. The runs have a frozen core, and on our test molecules r²SCAN's 2p shifts of Al, Si, P and S were on average 6 to 7% larger than all-electron PySCF's, by up to 0.6 eV, and some metals' were off by as large a share or more. A small shift whose initial- and final-state parts nearly cancel can be off by a larger one. A member with unlike atoms of an element gives the sort that its note names. Unless the quantity names an element, that atom can be of another element from one member to the next, as the one that binds comes first. Outside metals each face has its own zero, its vacuum level, so a change of binding energy between faces includes that of their potentials, and spectra wouldn't show it as it stands. Members can differ in their site and coverage, and their own records have the known errors."], "members": [{"member": "amorphous SiO₂ with 2.1 OSiMe₃ and 2.1 OH per nm²", "note": "1s of C in C2HF3O2, bonded to 3 F and C; counted from free CF3COOH's C bonded to 3 F and C; its sort is unchecked against measurements", "r²SCAN": -2.11, "HSE06": -2.12, "PBEsol": -2.1}, {"member": "dried amorphous SiO₂, with strained, exposed Si and 1.4 free OH per nm²", "note": "1s of C in C2F3O2, bonded to 3 F and C; counted from free CF3COOH's C bonded to 3 F and C; its sort is unchecked against measurements", "r²SCAN": -0.52, "HSE06": -0.5, "PBEsol": -0.55}], "agreement": {"margin": 0.1, "all methods": {"on_each_member's_sign": {"agree": 2, "disagree": 0}, "on_each_pair's_order": {"agree": 1, "disagree": 0}}, "HSE06 against r²SCAN": {"on_each_member's_sign": {"agree": 2, "disagree": 0}, "on_each_pair's_order": {"agree": 1, "disagree": 0}, "mean_difference": 0.005, "mean_absolute_difference_as_percent_of_the_mean_size": 1.1, "mean_absolute_difference_in_changes_between_members_as_percent_of_their_mean_size": 1.9}, "PBEsol against r²SCAN": {"on_each_member's_sign": {"agree": 2, "disagree": 0}, "on_each_pair's_order": {"agree": 1, "disagree": 0}, "mean_difference": -0.01, "mean_absolute_difference_as_percent_of_the_mean_size": 1.5, "mean_absolute_difference_in_changes_between_members_as_percent_of_their_mean_size": 2.5}}}, {"quantity": "shift from the substrate's own line, of a surface atom that the species has changed, in eV", "methods_and_checks": ["Plane-wave PAW DFT in VASP 6.6.1, as the difference of total energies with and without a core hole, corrected on a surface for the hole's periodic images. Each functional takes the same structure, which r²SCAN+rVV10 in our DFT code relaxed, mostly from a learned potential's proposal. Each element's binding energies are tied to one measured line, so the functionals' agreement on their size shows little, and it's their changes between members that test them. The runs have a frozen core, and on our test molecules r²SCAN's 2p shifts of Al, Si, P and S were on average 6 to 7% larger than all-electron PySCF's, by up to 0.6 eV, and some metals' were off by as large a share or more. A small shift whose initial- and final-state parts nearly cancel can be off by a larger one. A member with unlike atoms of an element gives the sort that its note names. Unless the quantity names an element, that atom can be of another element from one member to the next, as the one that binds comes first. Outside metals each face has its own zero, its vacuum level, so a change of binding energy between faces includes that of their potentials, and spectra wouldn't show it as it stands. Members can differ in their site and coverage, and their own records have the known errors."], "members": [{"member": "amorphous SiO₂ with 2.1 OSiMe₃ and 2.1 OH per nm²", "note": "2p3/2 of surface Si bonded to O and 2 C, and to O of the species; its sort is unchecked against measurements", "r²SCAN": -1.99, "HSE06": -2.01, "PBEsol": -1.87}, {"member": "dried amorphous SiO₂, with strained, exposed Si and 1.4 free OH per nm²", "note": "2p3/2 of surface Si bonded to 3 O, and to O of the species; its sort is unchecked against measurements", "r²SCAN": 0.99, "HSE06": 1.02, "PBEsol": 0.96}], "agreement": {"margin": 0.1, "all methods": {"on_each_member's_sign": {"agree": 2, "disagree": 0}, "on_each_pair's_order": {"agree": 1, "disagree": 0}}, "HSE06 against r²SCAN": {"on_each_member's_sign": {"agree": 2, "disagree": 0}, "on_each_pair's_order": {"agree": 1, "disagree": 0}, "mean_difference": 0.005, "mean_absolute_difference_as_percent_of_the_mean_size": 1.7, "mean_absolute_difference_in_changes_between_members_as_percent_of_their_mean_size": 1.7}, "PBEsol against r²SCAN": {"on_each_member's_sign": {"agree": 2, "disagree": 0}, "on_each_pair's_order": {"agree": 1, "disagree": 0}, "mean_difference": 0.045, "mean_absolute_difference_as_percent_of_the_mean_size": 5.0, "mean_absolute_difference_in_changes_between_members_as_percent_of_their_mean_size": 5.0}}}]}